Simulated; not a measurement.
{"formula": "Cs3Bi", "space_group": "Fm-3m", "property": "refractive index and optical absorption", "method": {"name": "r²SCAN with spin–orbit coupling, by independent particles, with the shift that would give HSE06's gap without the coupling, and without excitons, local fields or phonons", "program": "dft", "known_error": "In our tests it missed 15 measured gaps of compounds of Tl, Pb or Bi by 0.4 eV on average, mostly too low, and eight refractive indices were 4% too high."}, "notes": ["Each transition is smeared by 0.1 eV, which limits how well an onset is placed.", "The remaining notes are on the crystal's structure and ground state.", "Without spin–orbit coupling, the gap in r²SCAN+rVV10 of a compound of Pb, Bi or Po can be far wider than the real one, as it is in PbTe and Bi₂Te₃.", "With spin–orbit coupling a gap in r²SCAN+rVV10 is usually too narrow, so it needn't be nearer the real one than the gap without."], "caution": "Some of these results are doubtful; see the notes after them.", "values": {"refractive_index_at_long_wavelengths": 2.91, "electronic_permittivity": 8.49, "refractive_index_at_589_nm": 3.5, "abbe_number": null, "onset_of_direct_absorption_at_1_per_μm_eV": 1.05, "onset_above_band_gap_eV": 0.46, "onset_of_direct_absorption_at_10_per_μm_eV": 1.49, "direct_absorption_at_589_nm_per_μm": 35, "efficiency_of_an_ideal_solar_cell_0.5_μm_thick_by_direct_absorption_percent": 13.1}, "structure": {"cell": {"a": 9.218}, "sites": [["Cs", "4a", 0, 0, 0], ["Cs", "8c", 0.25, 0.25, 0.25], ["Bi", "4b", 0.5, 0.5, 0.5]], "relaxed_in": "r²SCAN+rVV10", "starting_structure": "a calculated one from the Materials Project"}, "ground_state": {"method": "r²SCAN+rVV10", "program": "dft", "energy_above_hull_meV_per_atom": 0, "magnetic_order": "none"}, "notes_on_the_results": {"notes": ["No transition is moved, since without the coupling the least direct gap is already 1.40 eV, as in HSE06. The coupling narrows r²SCAN's least direct gap by 0.37 eV, to 1.02 eV. It narrows r²SCAN's band gap by 0.37 eV, and the same change turns the 0.96 eV in HSE06 into 0.59 eV.", "Up to 8 eV, the mean ε₂, smoothed, has a peak of 12 at 2.2 eV.", "Light of 589 nm lies above the direct gap, so the index there is the real part of a complex one, which we haven't tested and which can change fast with the wavelength. The index doesn't rise from 656 nm to 486, where it is 3.53 and 2.63, so it has no Abbe number.", "Sunlight (AM1.5G) offers 62.9 mA/cm² above the band gap of 0.59 eV, of which a film 500 nm thick on a mirror, with no reflection at its front, absorbs 45.6 by direct transitions. With only the radiative loss of a perfect absorber with that gap, a film's efficiency would be 13.1%. With so indirect a gap a real film also absorbs with a phonon's help, as silicon does, and could be far more efficient.", "Without the coupling, by the same functional and shift, absorption would reach 1 per μm at 1.40 eV, which is 0.44 eV above its band gap of 0.96 eV; at 589 nm the absorption would be 25 per μm and the index 3.49; a film's efficiency would be 19.5%.", "The remaining notes are on the crystal's structure and ground state.", "Learned potentials relaxed some other structures of this formula and put them higher, and DFT didn't calculate them, so one may still be lower."]}, "run_times": {"this_property": ["r²SCAN single point, 2 runs (4 atoms): 3 s (6×6×6 k-mesh) and 9 s (4×4×4 k-mesh) on 4 vCPUs.", "r²SCAN single point with band energies, 2 runs (4 atoms, 5×5×5 k-mesh): 4 s (bands at 5 k-points) and 5 s (bands at 29 k-points) on 4 vCPUs (Intel Xeon 6975P-C).", "HSE06 single point (4 atoms, 4×4×4 k-mesh): 8 s on 16 vCPUs (AMD EPYC).", "r²SCAN+SOC single point with band energies (4 atoms, 4×4×4 k-mesh, with a search for the band edges over many further k-points): 11 s on 4 vCPUs (Intel Xeon 6975P-C).", "r²SCAN+SOC single point with independent-particle optics (4 atoms, 5×5×5 k-mesh, 25×25×25 k-mesh for the optics, 66 empty bands): 7.4 min on 16 vCPUs (AMD EPYC).", "r²SCAN single point with independent-particle optics (4 atoms, 5×5×5 k-mesh, 25×25×25 k-mesh for the optics, 33 empty bands): 37 s on 16 vCPUs (AMD EPYC).", "r²SCAN single point with independent-particle optics (4 atoms, 6×6×6 k-mesh, 33 empty bands): 21 s on 4 vCPUs (AMD EPYC).", "Together these used 2.2 vCPU-hours."]}}